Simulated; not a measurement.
{"formula": "AgTaO3", "space_group": "R-3c", "property": "relaxed structure and ground state", "method": {"name": "r²SCAN+rVV10", "program": "dft", "spin_orbit_shift_from": {"band gap": "r²SCAN+rVV10+SOC", "formation energy": "r²SCAN+rVV10+SOC"}, "in_general": "The crystal is relaxed with density functional theory in a plane-wave PAW code, using r²SCAN+rVV10, with spin. That is r²SCAN, a meta-GGA functional, with the nonlocal rVV10 term for dispersion forces. DFT starts from a learned potential's guess (PET-MAD or PET-OMat) where that lies near the starting structure, and from the starting structure too where the guess goes far. A few collinear magnetic orders are tried wherever a moment survives, and the relaxation keeps the starting symmetry unless such an order lowers it. All this is at 0 K, for perfectly ordered crystals, without zero-point energy, spin–orbit coupling or a Hubbard U."}, "structure": {"cell": {"a": 5.503, "c": 13.723}, "sites": [["Ag", "6a", 0, 0, 0.25], ["Ta", "6b", 0, 0, 0], ["O", "18e", 0.4391, 0, 0.25]], "relaxed_in": "r²SCAN+rVV10", "starting_structure": "a measured one from the Crystallography Open Database", "before_relaxation": {"space_group": "R3c", "cell": {"a": 5.528, "c": 13.716}, "sites": [["Ag", "6a", 0, 0, 0], ["Ta", "6a", 0, 0, 0.2492], ["O", "18b", 0.0097, 0.4499, 0.4982]]}}, "values": {"volume_Å3_per_atom": 12.0, "density_g_per_cm3": 9.32, "formation_energy_eV_per_atom": -2.274, "cohesive_energy_eV_per_atom": 6.28, "band_gap_eV": 2.27, "least_direct_gap_eV": 2.36, "formation_energy_with_spin_orbit_eV_per_atom": -2.268, "band_gap_with_spin_orbit_eV": 2.21, "magnetic_order": "none"}, "measured": ["Measured at an unlisted temperature, in space group R3c: a = 5.528 Å and c = 13.716 Å (Zeitschrift für Kristallographie 177, 53, 1986; COD 8103400). The relaxed volume is 0.8% smaller. The relaxed crystal is more symmetric than the measured one: its cell's shape differs by strains of up to 0.3%, and its atoms are displaced by up to 0.06 Å."], "notes_on_the_results": {"notes": ["Relaxed AgTaO₃: space group R-3c, 10 atoms in the primitive cell, 12.00 Å³ per atom, 9.32 g/cm³", "The crystal began in space group R3c with 10 atoms in the primitive cell, and ended within 0.03 Å of this higher symmetry.", "Neighbours: Ag has 9 O (3 at 2.42 and 6 at 2.80 Å) [3 more O at 3.09 Å]. Ta has 6 O at 1.99 Å [TaO₆ octahedron]. O has 2 Ta at 1.99 Å (161° apart) and 3 Ag (1 at 2.42 and 2 at 2.80 Å). The shortest Ag–Ta distance is 3.38 Å, Ag–Ag 3.91 Å and Ta–Ta 3.91 Å.", "Formation energy: −2.274 eV per atom, from fcc Ag (space group Fm-3m), bcc Ta (space group Im-3m) and O₂ molecules.", "Magnetism: no moments survive from a start with parallel spins.", "Band gap (r²SCAN+rVV10): 2.27 eV, indirect, from a point near k = (0.51, 0, 0.05) to the zone-boundary point k = (0, 0.5, 1). The least direct gap is 2.36 eV, at the zone-boundary point k = (0, 0.5, 1). Here k is in the reciprocal axes of the conventional cell.", "Band gap in r²SCAN+rVV10, with spin–orbit coupling: 2.21 eV, against 2.27 eV without it. With it the least direct gap is 2.23 eV.", "In r²SCAN+rVV10 the coupling raises the formation energy by 0.006 eV per atom, to −2.268."]}, "run_times": {"this_calculation": ["r²SCAN+rVV10 single point, 2 runs (10 atoms, 4×4×4 k-mesh): 5 s and 7 s (spin-polarised) on 4 vCPUs (AMD EPYC).", "r²SCAN+rVV10 relaxation (10 atoms, 4×4×4 k-mesh, 9 steps): 11 s on 4 vCPUs (AMD EPYC).", "r²SCAN+rVV10 relaxation (10 atoms, 7×7×7 k-mesh, 2 steps): 5 s on 16 vCPUs (AMD EPYC).", "r²SCAN+rVV10 single point with band energies, 2 runs (10 atoms, 4×4×4 k-mesh): 6 s (bands at 18 k-points) and 9 s (bands at 62 k-points) on 4 vCPUs (AMD EPYC).", "r²SCAN+rVV10+SOC single point with band energies (10 atoms, 4×4×4 k-mesh, bands at 9 k-points): 8 s on 16 vCPUs (AMD EPYC).", "Together these used 6.0 vCPU-minutes."]}}